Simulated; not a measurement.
{"formula": "GeS", "space_group": "Pnma", "property": "point defect", "of": {"defect": "As on Ge's site"}, "method": {"name": "HSE06 supercell at one k-point, with the atoms held where r²SCAN+rVV10 left them after a search in PBEsol, and corrected for its size", "program": "VASP 6.6.1, with our DFT code for the band gap and the permittivities, and pydefect 0.10.1 for the correction", "known_error": "Twenty donors' levels were 0.13 eV from measured ones on average, but the eight deeper than 0.1 eV were 0.3 off and the worst 1.2."}, "notes": ["Charges from +1 to −1 were calculated, in a supercell of 48 atoms whose images lie 9.6 Å apart. There, at one mean-value k-point, away from Γ, VASP relaxed eight defect structures with PBEsol, and then, with r²SCAN+rVV10, the best at each charge that the defect held. A relaxation stops, often at its first step in the second functional, once it is predicted to gain under 4 meV more in the first or 8 meV in the second, and that gain is counted. One that runs out of steps may have up to 50 meV left. The size correction (after Kumagai and Oba) uses a static permittivity of 16 to 20 by axis.", "Only the nearest neighbours are listed, so longer bonds may be left out.", "The remaining notes are on the crystal's structure and ground state.", "The gap in r²SCAN+rVV10 is typically 20 to 30% too narrow, by our tests."], "structure": {"cell": {"a": 10.573, "b": 3.605, "c": 4.424}, "sites": [["Ge", "4c", 0.1244, 0.25, 0.1302], ["S", "4c", 0.3476, 0.25, 0.9902]], "relaxed_in": "r²SCAN+rVV10", "starting_structure": "a measured one from the Crystallography Open Database"}, "values": {"host_band_gap_eV": 1.69, "stable_charges": [1, -1], "transition_levels": [{"charges": "+1/-1", "above_valence_band_eV": 1.12, "below_conduction_band_eV": 0.57}]}, "ground_state": {"method": "r²SCAN+rVV10", "program": "our DFT code", "energy_above_hull_meV_per_atom": 20, "magnetic_order": "none"}, "notes_on_the_results": {"notes": ["VASP then ran HSE06 on three of the defect's structures and on the perfect cell, with the atoms held. Those are the states that were stable in r²SCAN or might become so, and the hybrid hasn't tested any other charge. The valence-band top is the perfect cell's highest level, moved by r²SCAN's step from its k-point to the true top, and the gap of 1.7 eV is HSE06's by our DFT code.", "As the Fermi level rises through the gap, the defect's charge goes from +1 to −1. (+1/−1) lies 1.12 eV above the valence-band top and 0.57 eV below the conduction-band bottom. It takes more than one electron at once (negative U), and there the charge 0 lies 0.19 eV higher.", "Counting from the valence-band top, the study from r²SCAN+rVV10's energies, in the same gap, has (+1/−1) at 1.07 eV.", "At a charge of +1, it has 3 S at 2.29 Å, where Ge had 3 S at 2.43 Å, and lies 0.3 Å off the site. At a charge of −1, it has 2 S at 2.32 Å and 1 Ge at 2.55 Å, where Ge had 3 S at 2.43 Å, and lies 0.8 Å off the site."]}, "run_times": {"this_property": ["Our DFT code, r²SCAN single point, 2 runs (8 atoms): 4 s (60 k-points) and 7 s (240 k-points) on 4 vCPUs (AMD EPYC).", "Our DFT code, r²SCAN single point with band energies, 3 runs (8 atoms): from 4 s (60 k-points, bands at 14 k-points) to 10 s (60 k-points, bands at 100 k-points) on 4 vCPUs (AMD EPYC), summing to 21 s.", "Our DFT code, HSE06 single point with band energies (8 atoms, 96 k-points, bands at 3 k-points): 56 s on 16 vCPUs (AMD EPYC).", "Our DFT code, r²SCAN DFPT Γ-point phonons, permittivity and Born charges with their ground state (8 atoms, 120 k-points, 576-point k-mesh for the density and further k-points of its own for the field's response): 55 s on 16 vCPUs (AMD EPYC).", "pydefect, finite-size charge corrections, 9 runs: 2 to 3 s each on 4 vCPUs, summing to 19 s.", "Its runs, timed or not, include those on the perfect crystal, and the semilocal search for the defect's structures."]}}